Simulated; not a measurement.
{"formula": "SrNi5Zn7", "space_group": "Imm2", "property": "optical response and colour of a metal", "method": {"name": "r²SCAN", "program": "dft", "known_error": "In our tests on 21 metals, its reflectance near 633 nm missed the measured one by 4 percentage points in the median, but by 19 to 28 in copper, TiN and AuAl₂, and in an earlier test by 38 in VN."}, "notes": ["The spectrum is that of independent particles, without local fields or spin–orbit coupling. The free electrons' damping isn't calculated, but taken as 0.1 eV. The transitions between bands are smeared by 0.1 eV, and their lifetimes, which would smooth peaks and dips, are left out.", "A reflectance is a flat surface's at normal incidence, and the colour is that of its mirror reflection in daylight. They and ε are means over polarisations. The film is free-standing and has that mean ε, and the sunlight is AM1.5G. The sphere is far smaller than the wavelength, and a value for a range is a mean over photon energy.", "The lowest plasmon is taken as the first energy at which ε₁ rises through zero with an ε₂ under 2, or under 5 if that zero is sharp. The strongest peak of energy loss can lie far higher. Over 8 eV ε₁ often grazes zero, so the plasmon can be many eV wide, and another zero could have counted. Its energy hasn't been tested against measurement."], "values": {"unscreened_plasma_energy_of_free_electrons_eV": 4.27, "least_unscreened_plasma_energy_over_polarisations_eV": 2.77, "polarisation_of_plasmon_and_onset": "along c", "lowest_plasmon_eV": 12.67, "interband_onset_eV": null, "reflectance_percent": {"450 nm": 54, "550 nm": 58, "633 nm": 61, "650 nm": 61}, "permittivity_at_633_nm": {"ε1": -6.6, "ε2": 18}, "interband_ε2": {"0.5 eV": 105, "0.75 eV": 56, "1 eV": 39, "1.25 eV": 28, "1.5 eV": 22, "2 eV": 17, "3 eV": 14, "5 eV": 4.2}, "plasmonic_quality_−ε1/ε2_at_633_nm": 0.37, "colour_CIELAB": {"L*": 81, "a*": 1, "b*": 3, "C*": 3}, "sunlight_absorbed_by_an_opaque_piece_percent": 34, "daylight_through_a_10_nm_film_percent": 26, "width_of_hyperbolic_range_eV": 0.0, "absorption_of_a_small_sphere_in_water_um2_per_um3": {"400 to 700 nm": 17, "700 to 1350 nm": 4.6}, "mean_interband_ε2_from_800_to_2500_nm": 44}, "structure": {"cell": {"a": 4.989, "b": 8.546, "c": 8.477}, "sites": [["Sr", "2a", 0, 0, 0], ["Ni", "2b", 0, 0.5, 0.2689], ["Ni", "8e", 0.2483, 0.2509, 0.757], ["Zn", "2a", 0, 0, 0.3489], ["Zn", "2a", 0, 0, 0.661], ["Zn", "2b", 0, 0.5, 0.741], ["Zn", "4d", 0, 0.2769, 0.5031], ["Zn", "4d", 0, 0.3481, 0.0169]], "relaxed_in": "r²SCAN", "starting_structure": "a calculated one from the Alexandria database"}, "ground_state": {"method": "r²SCAN", "program": "dft", "energy_above_hull_meV_per_atom": 58, "magnetic_order": "none"}, "notes_on_the_results": {"notes": ["The free electrons' plasma energy is 4.27 eV (2.8 along a, 4.1 along b and 5.5 along c). The plasmon is given for light polarised along c, where the crystal conducts best. With the transitions between bands, the lowest plasmon lies at 12.67 eV, where that polarisation's ε₁ rises through zero and ε₂, with the free electrons' part, is 1.2.", "For light polarised along c, the ε₂ of the transitions between bands is already over 1 at 0.3 eV, the lowest energy that is looked at, so no onset is given. A clear window, in which it stays under 1 just above the plasmon, is looked for only where the plasmon lies under 5 eV.", "At 633 nm, depending on the polarisation, it reflects 57% along a, 63% along b and 62% along c, a contrast of 6 points.", "The absorption of a small sphere of it in water has no strong, clear peak between 0.5 and 5 eV, but rises to 120 μm² per μm³ by 5 eV. The sphere's plasmon needs ε₁ near −3.5 and a small ε₂."]}, "run_times": {"this_property": ["r²SCAN single point with independent-particle optics (13 atoms, 320 k-points, 80-point k-mesh for the optics, 180 bands, k·p interpolation between the k-points): 2.5 min on 4 vCPUs (Intel Xeon)."]}}